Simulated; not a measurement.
{"formula": "AlP", "space_group": "F-43m", "property": "the optical frequencies, with the atoms that move in each", "method": {"name": "lattice dynamics at Γ, starting from the crystal as relaxed in rev-vdW-DF2", "program": "VASP 6.6.1", "run_in": "rev-vdW-DF2", "as_run": ["VASP calculated the vibrations at Γ from displacements in rev-vdW-DF2, for the relaxed crystal."], "in_general": "The harmonic frequencies at the zone centre of the primitive cell are calculated in the ground state's own method and magnetic order, for a metal or an insulator. They leave out the longitudinal shift, anharmonicity and the rest of the zone, so they can't show that a crystal is stable. Against 15 or more crystals' measurements, r²SCAN's and HSE06's highest frequency was typically 2 or 3% off, more if soft. Our DFT code gives the force constants, or VASP the forces on displaced atoms, from which our own scripts take them. The scripts impose the crystal's symmetry and the acoustic sum rule, and find the modes."}, "notes": ["VASP calculated the vibrations at Γ from displacements in rev-vdW-DF2, for the relaxed crystal."], "structure": {"cell": {"a": 5.492}, "sites": [["Al", "4a", 0, 0, 0], ["P", "4c", 0.25, 0.25, 0.25]], "relaxed_in": "rev-vdW-DF2", "starting_structure": "a measured one from the Crystallography Open Database"}, "values": {"lowest_optical_vibration_at_Γ_in_cm⁻¹": 431, "highest_vibration_at_Γ_without_the_longitudinal_shift_in_cm⁻¹": 431}, "notes_on_the_results": {"notes": ["Optical vibrations at Γ in cm⁻¹: 431 (×3). Its kinetic energy is 53% Al and 47% P. In a polar crystal these are the transverse frequencies.", "Each element's frequency in cm⁻¹, if one of its atoms moved in every primitive cell, all in step, with the other atoms held, as a root mean square over sites and directions: Al 315 and P 294. That leaves out the forces between an atom and its own copies, the nearest 3.9 Å away, so an atom that moved alone could be far faster. The root mean square of all the frequencies at Γ, with the three acoustic ones as zero, is 305 cm⁻¹."]}, "run_times": {"this_calculation": ["VASP, rev-vdW-DF2 forces in one displaced cell for Γ phonons, 2 runs (2 atoms, 6×6×6 k-mesh): 14 to 17 s each on 16 vCPUs (AMD EPYC)."]}}